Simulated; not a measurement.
{"formula": "Ba2InSbSe5", "space_group": "Cmc2_1", "property": "Seebeck coefficient against doping and temperature", "of": {"carriers": "holes"}, "method": {"name": "Boltzmann equation at a constant relaxation time, on r²SCAN's bands with spin–orbit coupling and without rVV10", "program": "The DFT code and BoltzTraP2 26.3.1", "known_error": "In our only tests with gaps over 1 eV in r²SCAN, on three oxides and TiCoSb, whose gaps reach 2.2 eV, it fell short of all 14 measured coefficients, typically by a third. Our checks add no k-points between the lines that a note describes, so a value can occasionally be off by several times what they show, above all where many bands cross near an edge, as in a supercell."}, "notes": ["Each mass is that of one parabolic band with as many holes and the same conductivity or Seebeck coefficient.", "The values without an axis are for grains of all orientations side by side.", "While one sign of carrier conducts, the coefficient depends on how the relaxation time changes with energy, and not on its length. The second set of values has scattering in proportion to the density of states, which in doped crystals missed measurements by more, nearly always falling short, and sometimes had the wrong sign.", "The highest power factor is sought among the dopings of 10¹⁷ to 10²¹ per cm³ that give the coefficient the carriers' own sign, and leave the Fermi level within 0.5 eV of the gap.", "Doping only moves the Fermi level in the static crystal's bands, which is crude at 10²¹ per cm³. Phonon drag and polarons are left out, and whether the crystal can be so doped or so heated isn't calculated.", "The remaining notes are on the crystal's structure and ground state.", "Without spin–orbit coupling, a narrow gap in r²SCAN+rVV10 of a compound of Sb, Te, Hg or Tl can be too wide as well as too narrow."], "caution": "Some of these results are doubtful; see the notes after them.", "structure": {"cell": {"a": 4.304, "b": 19.022, "c": 13.157}, "sites": [["Ba", "4a", 0, 0.1134, 0], ["Ba", "4a", 0, 0.1297, 0.3788], ["In", "4a", 0, 0.4393, 0.2418], ["Sb", "4a", 0, 0.218, 0.6658], ["Se", "4a", 0, 0.0439, 0.6306], ["Se", "4a", 0, 0.2836, 0.0252], ["Se", "4a", 0, 0.3104, 0.3213], ["Se", "4a", 0, 0.3545, 0.687], ["Se", "4a", 0, 0.4963, 0.9121]], "relaxed_in": "r²SCAN+rVV10", "starting_structure": "a measured one from the Crystallography Open Database"}, "values": {"net_doping_per_cm3": [1e+18, 1e+19, 1e+20, 1e+21], "seebeck_coefficient_microvolt_per_K": {"300 K": [527, 332, 156, 27], "600 K": [616, 418, 225, 55], "900 K": [640, 460, 264, 80]}, "seebeck_coefficient_with_scattering_by_density_of_states_microvolt_per_K": {"300 K": [448, 256, 104, 5], "600 K": [558, 362, 177, 18], "900 K": [526, 411, 218, 37]}, "seebeck_coefficient_by_axis_microvolt_per_K": {"a": {"300 K": [531, 335, 159, 27], "600 K": [618, 420, 226, 52], "900 K": [631, 459, 262, 74]}, "b": {"300 K": [481, 285, 107, 31], "600 K": [571, 373, 185, 69], "900 K": [606, 436, 245, 106]}, "c": {"300 K": [532, 337, 160, 28], "600 K": [620, 422, 228, 58], "900 K": [655, 465, 268, 86]}}, "conductivity_over_relaxation_time_1e18_per_ohm_m_s": {"300 K": [0.041, 0.41, 3.9, 27], "600 K": [0.035, 0.35, 3.4, 24], "900 K": [0.03, 0.3, 2.9, 21]}, "conductivity_over_relaxation_time_by_axis_1e18_per_ohm_m_s": {"a": {"300 K": [0.065, 0.65, 6.3, 44], "600 K": [0.058, 0.57, 5.6, 39], "900 K": [0.05, 0.49, 4.7, 34]}, "b": {"300 K": [0.01, 0.098, 0.73, 2.6], "600 K": [0.006, 0.059, 0.5, 2.6], "900 K": [0.0044, 0.042, 0.39, 2.5]}, "c": {"300 K": [0.047, 0.47, 4.6, 34], "600 K": [0.043, 0.42, 4.1, 30], "900 K": [0.037, 0.37, 3.6, 27]}}, "undoped_seebeck_coefficient_microvolt_per_K": {"600 K": -364, "900 K": -238}, "undoped_seebeck_coefficient_with_scattering_by_density_of_states_microvolt_per_K": {"600 K": -858, "900 K": -544}, "undoped_seebeck_coefficient_by_axis_microvolt_per_K": {"a": {"600 K": -476, "900 K": -372}, "b": {"600 K": -609, "900 K": -328}, "c": {"600 K": -40, "900 K": 143}}, "undoped_conductivity_over_relaxation_time_1e18_per_ohm_m_s": {"600 K": 9.5e-05, "900 K": 0.0067}, "undoped_conductivity_over_relaxation_time_by_axis_1e18_per_ohm_m_s": {"a": {"600 K": 0.00018, "900 K": 0.014}, "b": {"600 K": 2.7e-05, "900 K": 0.0013}, "c": {"600 K": 8.2e-05, "900 K": 0.0051}}, "undoped_carriers_of_each_sign_per_cm3": {"600 K": 850000000000000.0, "900 K": 7.6e+16}, "fermi_level_below_the_valence_band_top_eV": {"300 K": [-0.09, -0.02, 0.05, 0.25], "600 K": [-0.24, -0.12, 0.01, 0.23], "900 K": [-0.42, -0.24, -0.05, 0.21]}, "conductivity_mass_in_electron_masses": {"300 K": [0.69, 0.69, 0.73, 1.1], "600 K": [0.8, 0.8, 0.83, 1.2], "900 K": [0.94, 0.94, 0.97, 1.3]}, "seebeck_mass_in_electron_masses": {"300 K": [1.3, 1.3, 1.4, 0.91], "600 K": [1.3, 1.3, 1.3, 0.93], "900 K": [1.2, 1.2, 1.2, 0.93]}, "highest_power_factor_over_relaxation_time_1e10_W_per_m_K2_s": {"300 K": 9.5, "600 K": 19, "900 K": 24}, "doping_at_that_power_factor_per_cm3": {"300 K": 1e+20, "600 K": 2e+20, "900 K": 3e+20}, "seebeck_coefficient_at_that_power_factor_microvolt_per_K": {"300 K": 140, "600 K": 170, "900 K": 181}, "gap_of_these_bands_eV": 1.12}, "ground_state": {"method": "r²SCAN+rVV10", "program": "dft", "energy_above_hull_meV_per_atom": 0, "magnetic_order": "none"}, "notes_on_the_results": {"notes": ["The undoped crystal's own electrons and holes change the coefficient by 10 μV/K or more up to 10¹⁸ per cm³ at 900 K, and the second set's often at heavier doping and lower temperature too. Those values hang on the gap, and on giving electrons and holes the same relaxation time. r²SCAN usually makes a gap too narrow. HSE06 gives these bands a gap of 1.45 eV.", "The bands have a gap of 1.12 eV, against a gap of 1.14 eV without spin–orbit coupling.", "The sums count the calculated bands' states within 1.2 eV of the band edges, with BoltzTraP2's limit on the Fermi function's argument (fd._FD_XMAX) set to 60. For the second set, our script finds the mean squared velocity at each energy in bins of 0.005 meV, on up to eight randomly shifted k-meshes.", "BoltzTraP2 interpolated the bands from 943 k-points that symmetry leaves distinct, and misses further points near the edges by about 1 meV. The crystal's lattice planes lie up to 13.2 Å apart, so each k-point near a band edge was put on a line of 16 across the zone, at right angles to those planes. As a check, the sums were repeated with lines of half as many, and with a Fourier series that is smoother from one line to the next, each time with other random shifts. That changes the given tables of Seebeck coefficients and conductivities by 4% or less, with a coefficient's size taken as at least 86 μV/K and at most 500.", "The undoped values hang on the gap, and the coefficient above all on the assumption that electrons and holes have the same relaxation time. At 600 and 900 K they hold only for a perfect crystal, since a real one's defects can outnumber so few carriers. At 300 K so few carriers cross the gap that they aren't given."]}, "run_times": {"this_property": ["r²SCAN single point, 2 runs (18 atoms): 50 s (20 k-points) and 2.4 min (80 k-points) on 4 vCPUs (Intel Xeon).", "r²SCAN single point with band energies, 2 runs (18 atoms, 20 k-points): 12 s (bands at 21 k-points) and 18 s (bands at 49 k-points) on 16 vCPUs (AMD EPYC).", "r²SCAN single point with band energies (18 atoms, 20 k-points, bands at 17 k-points): 2.0 min on 4 vCPUs (Intel Xeon).", "r²SCAN+SOC single point with band energies, 4 runs (18 atoms, 20 k-points): from 29 s (bands at 4 k-points) to 3.8 min (bands at 137 k-points) on 16 vCPUs (AMD EPYC), summing to 8.6 min.", "r²SCAN+SOC single point with band energies, 5 runs (18 atoms, 20 k-points): from 8.6 min (bands at 138 k-points) to 14 min (bands at 139 k-points) on 16 vCPUs (Intel Xeon), summing to 57 min.", "BoltzTraP2, band interpolation and Boltzmann transport, 3 runs (18 atoms, 26 bands): from 34 s (501 irreducible k-points) to 40 s (943 irreducible k-points) on 4 vCPUs (AMD EPYC), summing to 1.8 min.", "Together these used 18 vCPU-hours."]}}